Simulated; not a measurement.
{"formula": "CdTe", "space_group": "P6_3mc", "property": "band gap's change with temperature", "method": {"name": "the non-adiabatic theory of Allen, Heine and Cardona, with r²SCAN's electrons and harmonic phonons from displaced atoms in a supercell", "program": "VASP 6.6.1, with our DFT code for the Born charges, the electronic permittivity and the expansion's effect on the gap; UPET 0.3.1 for the learned potentials; phonopy 4.13.0 to test the phonons; and our own scripts for the force constants, the longest polar waves, Fröhlich's estimate and the expansion", "known_error": "In our tests on tetrahedral group IV, III–V and II–VI semiconductors, 12 slopes near 300 K were typically 12% off measurement, mostly too gentle, and 15 zero-point shifts 40% off (most against the values in Miglio et al., arXiv:2011.12765), mostly too large in size, but other crystals may err far more: in LiH the method missed nearly all of the gap's measured fall from 0 to 300 K."}, "notes": ["Each shift, and each change of the cell, is from the static crystal, whose atoms are at rest. A band edge's shift is positive upward in energy. The edges' wave vectors are the ground state's, and a real or warm crystal may order its valleys otherwise. Excitons, spin–orbit coupling and the phonons' anharmonicity are left out.", "The thermal expansion is by the quasi-harmonic approximation to first order, in the learned potential PET-OMAD, on a structure that the potential relaxed and DFT didn't. Its strains are put on the cell that is given, and DFT gives their effect on the gap.", "Such potentials' expansions are typically 10 to 20% off measurement, and sometimes far more, and they often err on which axis expands more.", "The phonons were calculated in one supercell, of 72 atoms and with one wave vector for its electrons, and interpolated to a mesh of 24×24×16, with a correction for longer polar waves.", "The interpolation has the atoms' dipoles but not their quadrupoles, which overstates the piezoelectric coupling to sound, and can steepen the gap's fall by a few hundredths of a meV/K.", "With Te, spin–orbit coupling can change an edge and its shift.", "The vibrations are calculated without rVV10, in the cell that was relaxed with it.", "Fröhlich's binding, αħω, is what the field of the polar phonons alone would give a carrier at its band edge, and is only for comparison. Its mass is the square of the mean of √m over directions and over the edge's bands, a polar phonon's energy from the edge.", "The remaining notes are on the crystal's structure and ground state.", "The gap in r²SCAN+rVV10 is typically 20 to 30% too narrow, by our tests.", "With spin–orbit coupling a gap in r²SCAN+rVV10 is usually too narrow, so it needn't be nearer the real one than the gap without."], "caution": "Some of these results are doubtful; see the notes after them.", "values": {"slope_at_300_K_meV_per_K": null, "zero_point_shift_meV": null, "shift_at_300_K_meV": null, "change_from_0_to_300_K_meV": null, "band_gap_at_300_K_in_r²SCAN+rVV10_eV": null, "by_vibrations_at_a_fixed_lattice": {"slope_at_300_K_meV_per_K": -0.34, "zero_point_shift_meV": -34, "shift_at_300_K_meV": -121}, "valence_edge_at_a_fixed_lattice": {"at": "Γ", "slope_at_300_K_meV_per_K": 0.19, "zero_point_shift_meV": 21, "shift_at_300_K_meV": 67}, "conduction_edge_at_a_fixed_lattice": {"at": "Γ", "slope_at_300_K_meV_per_K": -0.16, "zero_point_shift_meV": -13, "shift_at_300_K_meV": -54}, "frohlich_coupling": {"hole": 0.76, "electron": 0.31}, "frohlich_binding_meV": {"hole": 16, "electron": 6}, "frohlich_mass_m_e": {"hole": 0.59, "electron": 0.096}, "mean_electronic_permittivity": 7.3, "mean_static_permittivity": 10.1, "mean_polar_phonon_meV": 21, "mean_phonon_meV": 13, "rms_displacement_along_one_axis_pm": {"Cd": {"0 K": 4.9, "300 K": 16.0}, "Te": {"0 K": 4.3, "300 K": 13.9}}}, "measured": ["Measured on CdTe (F-43m): electronic permittivity 6.9 (298 K).", "Measured on CdTe (F-43m): electronic permittivity 7.1.", "Measured on CdTe (zincblende, F-43m): electronic permittivity 7.25.", "Measured on CdTe (F-43m): static permittivity 10.6 (297 K, from infrared measurement).", "Measured on CdTe (F-43m): static permittivity 10.5 (300 K)."], "structure": {"cell": {"a": 4.605, "c": 7.55}, "sites": [["Cd", "2b", "1/3", "2/3", 0], ["Te", "2b", "1/3", "2/3", 0.3742]], "relaxed_in": "r²SCAN+rVV10", "starting_structure": "a calculated one from the Materials Project"}, "ground_state": {"method": "r²SCAN+rVV10", "program": "our DFT code", "energy_above_hull_meV_per_atom": 0, "band_gap_eV": 1.23, "band_gap_with_spin_orbit_eV": 0.97, "magnetic_order": "none"}, "notes_on_the_results": {"notes": ["The expansion changes the volume by +0.32% at 0 K and +0.84% at 300 K, by which temperature it has changed a by +0.30% and c by +0.24%.", "That would move the gap by −11 meV at 0 K and −27 meV at 300 K, with a slope of −0.080 meV/K.", "A check by a second learned potential gave no usable result.", "With that expansion the gap's shifts at 0 and 300 K would be −45 and −148 meV, with a slope of −0.421 meV/K. Those totals are too unsure to be among the values, and the shifts at a fixed lattice aren't those of a real crystal.", "Halving that mesh moves the shifts at 0 and 300 K by 9 and 2 meV, and the slope by 0.02 meV/K.", "In VASP's runs for the vibrations, the gap between the wave vectors of the ground state's edges is 1.25 eV before any shift."]}, "run_times": {"this_property": ["Our DFT code, r²SCAN single point (4 atoms, 196 k-points): 6 s on 4 vCPUs (AMD EPYC).", "Our DFT code, r²SCAN DFPT permittivity and Born charges with their ground state (4 atoms, 196 k-points, 600-point k-mesh for the density and further k-points of its own for the field's response): 92 s on 4 vCPUs (AMD EPYC).", "The learned potential PET-OMAD, relaxation, and quasi-harmonic phonons in supercells (4-atom unit cell): 64 s on 4 vCPUs (AMD EPYC).", "Our DFT code, r²SCAN+rVV10 single point, 4 runs (4 atoms, 320 k-points): 8 s each on 4 vCPUs (AMD EPYC), summing to 32 s.", "Our DFT code, r²SCAN+rVV10 single point with band energies, 4 runs (4 atoms, 75 k-points, bands at 39 k-points): 7 to 8 s each on 4 vCPUs (AMD EPYC), summing to 31 s.", "The learned potential PET-MAD, relaxation, and quasi-harmonic phonons in supercells (4-atom unit cell): 86 s on 4 vCPUs (AMD EPYC)."]}}